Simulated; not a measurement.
{"formula": "Fr4Mn3F10", "space_group": "I4/mmm", "property": "refractive index and optical absorption", "method": {"name": "r²SCAN+U by independent particles, moved to HSE06's gap, without excitons, local fields, phonons or spin–orbit coupling", "program": "dft", "known_error": "We have no test on magnets, and in our tests on 54 other crystals with direct gaps over 1.2 eV, it missed the refractive index measured below the gap by 3% on average."}, "notes": ["In a magnet one shift for all transitions is crude, and those within an ion's own shell, which colour many such crystals, are missing.", "The onsets share the error of HSE06's gap. We have no test on such salts of divalent manganese, and in our tests on ten ionic halides without moments, to which it gave 4 to 6 eV, HSE06 was 1.1 to 2.6 eV narrower than the measured band gap.", "The remaining notes are on the crystal's structure and ground state.", "Nearly all the compounds of Fr from which the hull is built are copies of like elements' compounds, so a missing competing phase is likelier than usual.", "In our tests on five chlorides and bromides, the gap in r²SCAN with a U was up to 1.5 eV too narrow. We have tested no fluoride, whose gap may be several eV too narrow.", "r²SCAN+U can choose the wrong magnetic order, or give one to a crystal that really has none."], "values": {"refractive_index_at_long_wavelengths": 1.62, "electronic_permittivity": 2.61, "refractive_index_at_589_nm": 1.63, "birefringence_at_long_wavelengths": 0.0, "birefringence_at_589_nm": 0.0, "abbe_number": 70, "onset_of_direct_absorption_at_1_per_μm_eV": 6.49, "onset_above_band_gap_eV": 1.34, "onset_of_direct_absorption_at_10_per_μm_eV": 7.48, "direct_absorption_at_589_nm_per_μm": 0, "efficiency_of_an_ideal_solar_cell_0.5_μm_thick_by_direct_absorption_percent": 0.0}, "structure": {"cell": {"a": 4.384, "c": 32.681}, "sites": [["Fr", "4e", 0, 0, 0.2966], ["Fr", "4e", 0, 0, 0.4326], ["Mn", "2a", 0, 0, 0], ["Mn", "4e", 0, 0, 0.1337], ["F", "4c", 0, 0.5, 0], ["F", "4e", 0, 0, 0.0667], ["F", "4e", 0, 0, 0.1974], ["F", "8g", 0, 0.5, 0.1351]], "relaxed_in": "r²SCAN+U (U = 1.7 eV on Mn)", "starting_structure": "a guess, made by putting other elements into another crystal's structure, with its cell estimated from like compounds, by learned potentials and a fit to DFT's volumes"}, "ground_state": {"method": "r²SCAN+U", "program": "dft", "energy_above_hull_meV_per_atom": 10, "magnetic_order": "antiferromagnetic"}, "notes_on_the_results": {"notes": ["Every transition is moved up by 0.92 eV, which makes the least direct gap 5.26 eV, as in HSE06. The band gap in HSE06 is 5.15 eV, and without phonons nothing is absorbed between the two.", "The transition across r²SCAN+U's least direct gap is forbidden or nearly so: its Kane energy 2|p|²/m is under 0.01 eV. The first transition at that point whose mean Kane energy is 1 eV or more lies 2.20 eV higher.", "Direct absorption that is under 1 per μm, but can still matter in a thick piece, begins at the least direct gap of 5.26 eV.", "Some polarisation reaches 1 per μm at 6.47 eV, and each has done so by 6.67 eV. But they don't all reach it at once until 6.87 eV. By axis, it is first reached at 6.47 eV across c and 6.66 eV along c.", "Up to 12 eV, the mean ε₂, smoothed by 0.1 eV, has peaks of 1.0 at 7.9 eV, 1.8 at 9.6 eV and 2.7 at 11.1 eV."]}, "run_times": {"this_property": ["HSE06 single point with band energies (34 atoms, 9 k-points, bands at 3 k-points, spin-polarised): 49 s on 32 vCPUs (Intel Xeon).", "r²SCAN+U single point with independent-particle optics, 2 runs (34 atoms, 72 k-points, spin-polarised): 1.9 min (1 k-point for the optics, 96 empty bands) and 2.1 h (153 empty bands, k·p interpolation between the k-points) on 16 vCPUs (Intel Xeon).", "Together these used 35 vCPU-hours."]}}